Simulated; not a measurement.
{"formula": "CaPdIn", "space_group": "Pnma", "property": "phonon spectrum", "method": {"name": "harmonic phonons by finite displacements in r²SCAN", "program": "The DFT code for the forces and phonopy 4.13 for the interpolation, with our own scripts for the force constants and sums", "known_error": "In our tests on crystals that r²SCAN makes metals without moments, the entropy at 298 K was typically 2% from the measured one and at worst 13% too low (13 crystals), the highest optical frequency at Γ, without any longitudinal shift, typically 4% and at worst 14% (14), and the zone's boundary wasn't tested."}, "notes": ["The force constants are from frozen waves at 9 distinct wavevectors, on a superlattice that is at least 17 Å across.", "The electrons are smeared by 0.15 eV, which weakens any anomaly that comes from the Fermi surface.", "The sums over the modes are given whether or not the crystal survives to each temperature, and leave out anharmonicity, thermal expansion and the electrons' part.", "The k-points can move a metal's low modes far: in our tests a denser mesh raised one by half in one metal, and made a large imaginary one real in another.", "An instability that the Fermi surface causes between the calculated wavevectors could be missed, as could a weak one to a uniform strain.", "The Debye temperature is that of a Debye spectrum with the same mean frequency, and can lie far from the usual one, which rests on the sound waves.", "The dispersion's lines are in the reciprocal axes of the conventional cell, and run from Γ up to the wave that doubles the primitive cell. A point with * is interpolated, which is least sure for the lowest branches, and can make a real mode imaginary.", "Wavevectors q are in the reciprocal axes of the conventional cell."], "structure": {"cell": {"a": 7.318, "b": 4.395, "c": 8.444}, "sites": [["Ca", "4c", 0.0323, 0.25, 0.1786], ["Pd", "4c", 0.2697, 0.25, 0.8736], ["In", "4c", 0.1469, 0.25, 0.5623]], "relaxed_in": "r²SCAN", "starting_structure": "a calculated one from the Materials Project"}, "values": {"has_imaginary_modes": false, "highest_frequency_cm-1": 192, "optical_frequencies_at_gamma_cm-1": [62, 65, 72, 74, 74, 85, 90, 97, 106, 110, 112, 113, 117, 121, 128, 128, 128, 130, 133, 138, 138, 141, 151, 151, 153, 163, 166, 168, 173, 177, 182, 184, 192], "frequencies_at_zone_boundary_cm-1": {"q = (0, 0, 1/2)": [37, 37, 48, 48, 74, 74, 78, 78, 78, 78, 91, 91, 110, 110, 114, 114, 124, 124, 128, 128, 135, 135, 140, 140, 146, 146, 151, 151, 160, 160, 168, 168, 182, 182, 192, 192], "q = (1/2, 0, 0)": [41, 41, 46, 46, 67, 67, 80, 80, 80, 80, 99, 99, 108, 108, 116, 116, 122, 122, 127, 127, 132, 132, 136, 136, 148, 148, 157, 157, 169, 169, 169, 169, 174, 174, 187, 187], "q = (1/2, 0, 1/2)": [50, 50, 59, 59, 67, 67, 69, 69, 87, 87, 88, 88, 112, 112, 115, 115, 125, 125, 126, 126, 134, 134, 135, 135, 155, 155, 156, 156, 158, 158, 165, 165, 174, 174, 192, 192], "q = (0, 1/2, 1/2)": [62, 62, 64, 64, 71, 71, 73, 73, 93, 93, 94, 94, 100, 100, 108, 108, 109, 109, 126, 126, 134, 134, 136, 136, 142, 142, 159, 159, 171, 171, 175, 175, 181, 181, 186, 186], "q = (1/2, 1/2, 1/2)": [63, 63, 63, 63, 68, 68, 68, 68, 96, 96, 96, 96, 102, 102, 102, 102, 117, 117, 117, 117, 136, 136, 136, 136, 158, 158, 158, 158, 168, 168, 168, 168, 183, 183, 183, 183], "q = (0, 1/2, 0)": [64, 64, 65, 65, 74, 74, 75, 75, 83, 83, 90, 90, 102, 102, 105, 105, 112, 112, 127, 127, 137, 137, 139, 139, 145, 145, 155, 155, 157, 157, 179, 179, 186, 186, 189, 189], "q = (1/2, 1/2, 0)": [65, 65, 65, 65, 70, 70, 70, 70, 92, 92, 92, 92, 99, 99, 99, 99, 120, 120, 120, 120, 144, 144, 144, 144, 149, 149, 149, 149, 167, 167, 167, 167, 187, 187, 187, 187]}, "dispersion_cm-1": {"(ζ, 0, 0)": {"ζ = 0": [0, 0, 0, 62, 65, 72, 74, 74, 85, 90, 97, 106, 110, 112, 113, 117, 121, 127, 128, 128, 130, 133, 138, 138, 141, 151, 151, 153, 163, 166, 168, 173, 177, 182, 184, 192], "ζ = 1/4*": [22, 24, 41, 56, 65, 67, 74, 77, 84, 86, 98, 104, 106, 114, 115, 118, 118, 126, 126, 129, 130, 133, 135, 142, 142, 148, 152, 157, 165, 166, 170, 172, 176, 178, 185, 190], "ζ = 1/2": [41, 41, 46, 46, 67, 67, 80, 80, 80, 80, 99, 99, 108, 108, 116, 116, 122, 122, 127, 127, 132, 132, 136, 136, 148, 148, 157, 157, 169, 169, 169, 169, 174, 174, 187, 187]}, "(0, ζ, 0)": {"ζ = 0": [0, 0, 0, 62, 65, 72, 74, 74, 85, 90, 97, 106, 110, 112, 113, 117, 121, 127, 128, 128, 130, 133, 138, 138, 141, 151, 151, 153, 163, 166, 168, 173, 177, 182, 184, 192], "ζ = 1/4*": [36, 46, 61, 67, 67, 68, 71, 77, 81, 84, 95, 102, 102, 104, 107, 115, 118, 120, 120, 128, 130, 134, 140, 141, 143, 154, 154, 155, 157, 159, 176, 178, 182, 184, 186, 187], "ζ = 1/2": [64, 64, 65, 65, 74, 74, 75, 75, 83, 83, 90, 90, 102, 102, 105, 105, 112, 112, 127, 127, 137, 137, 139, 139, 145, 145, 155, 155, 157, 157, 179, 179, 186, 186, 189, 189]}, "(0, 0, ζ)": {"ζ = 0": [0, 0, 0, 62, 65, 72, 74, 74, 85, 90, 97, 106, 110, 112, 113, 117, 121, 127, 128, 128, 130, 133, 138, 138, 141, 151, 151, 153, 163, 166, 168, 173, 177, 182, 184, 192], "ζ = 1/4*": [19, 25, 40, 53, 66, 67, 75, 81, 83, 86, 96, 99, 110, 112, 113, 115, 118, 128, 128, 131, 132, 133, 135, 142, 143, 147, 150, 155, 162, 163, 164, 171, 179, 182, 188, 192], "ζ = 1/2": [37, 37, 48, 48, 74, 74, 78, 78, 78, 78, 91, 91, 110, 110, 114, 114, 124, 124, 128, 128, 135, 135, 140, 140, 146, 146, 151, 151, 160, 160, 168, 168, 182, 182, 192, 192]}}, "density_of_states": {"bin_width_cm-1": 10, "percent_of_modes": [0, 0, 1, 1, 2, 4, 7, 7, 5, 7, 8, 7, 8, 9, 6, 8, 6, 7, 7, 1]}, "mean_frequency_cm-1": 120, "mean_frequency_by_element_cm-1": {"Ca": 154, "Pd": 100, "In": 108}, "debye_temperature_of_the_mean_frequency_K": 231, "widest_gap_cm-1": 0, "zero_point_energy_meV_per_atom": 22.4, "vibrational_free_energy_meV_per_atom": {"50 K": 22, "100 K": 16, "200 K": -9, "298 K": -46, "600 K": -204, "1000 K": -472}, "vibrational_entropy_J_per_K_mol_atoms": {"50 K": 5.6, "100 K": 16.2, "200 K": 31.2, "298 K": 40.7, "600 K": 57.9, "1000 K": 70.6}, "isochoric_heat_capacity_J_per_K_mol_atoms": {"50 K": 10.8, "100 K": 19.3, "200 K": 23.3, "298 K": 24.2, "600 K": 24.8, "1000 K": 24.9}, "isochoric_specific_heat_at_298_K_J_per_g_K": 0.278, "mean_on_site_force_constant_N_per_m": {"Ca": 58, "Pd": 69, "In": 89}, "rms_displacement_along_one_axis_at_298_K_Å": {"Ca": 0.109, "Pd": 0.107, "In": 0.1}, "rms_displacement_along_one_axis_at_0_K_Å": {"Ca": 0.055, "Pd": 0.043, "In": 0.04}, "rms_displacement_by_axis_at_298_K_Å": {"Ca": {"a": 0.107, "b": 0.112, "c": 0.107}, "Pd": {"a": 0.11, "b": 0.106, "c": 0.105}, "In": {"a": 0.104, "b": 0.101, "c": 0.095}}}, "ground_state": {"method": "r²SCAN", "program": "dft", "energy_above_hull_meV_per_atom": 0, "magnetic_order": "none"}, "notes_on_the_results": {"notes": ["The zone's boundary is listed only where a wave doubles the cell. The softest mode there has 45% of its kinetic energy on In, 43% on Pd and 13% on Ca, and moves the atoms mostly along a.", "The spectrum has no gap wider than 6 cm⁻¹."]}, "run_times": {"this_property": ["r²SCAN single point, 69 runs: from 18 s (12 atoms, 432 k-points) to 4.5 min (48 atoms, 108 k-points) on 16 vCPUs, summing to 2.5 h.", "phonopy, phonon spectrum and thermal properties from given force constants (12 atoms): 1 s on 4 vCPUs (AMD EPYC).", "phonopy, phonon density of states from given force constants (12 atoms): 1 s on 4 vCPUs (AMD EPYC).", "phonopy, phonon dispersion from given force constants (12 atoms): 1 s on 4 vCPUs (AMD EPYC).", "Together these used 39 vCPU-hours."]}}